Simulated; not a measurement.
{"formula": "CsCr5Se8", "space_group": "C2/m", "property": "band gap", "method": {"name": "HSE06, without phonons or spin–orbit coupling", "program": "dft", "known_error": "In our tests on 44 magnetic insulators of 3d metals, HSE06 missed the measured gap, mostly an edge of absorption, by 0.7 eV on average, and was usually too wide."}, "notes": ["The least direct gap is taken within one spin.", "HSE06's band edges were sought on its k-mesh, at points where the ground state's bands lie at or near their edges, and where its own levels pointed to a narrower gap. So a place that symmetry doesn't fix is usually taken from those bands, and is only rough.", "HSE06 can open a false gap in a magnetic chalcogenide, pnictide or intermetallic compound of V, Cr, Fe, Co or Ni that is really a metal, or make a real gap far too wide: in one of our tests three times the measured one.", "Coordinates of k are in the reciprocal axes of the conventional cell.", "The remaining notes are on the crystal's structure and ground state.", "r²SCAN can choose the wrong magnetic order, or give one to a crystal that really has none."], "caution": "The crystal's structure or ground state is in some doubt; see the notes after the results.", "values": {"band_gap_eV": 0.9, "gap_type": "indirect", "valence_top_at": "Γ", "conduction_bottom_at": "near k = (0.01, 0.39, −0.5)", "least_direct_gap_eV": 1.21, "least_direct_gap_at": "Γ"}, "structure": {"cell": {"a": 19.04, "b": 3.693, "c": 9.236, "beta": 104.82}, "sites": [["Cs", "2a", 0, 0, 0], ["Cr", "2d", 0, 0.5, 0.5], ["Cr", "4i", 0.1596, 0, 0.4812], ["Cr", "4i", 0.2049, 0, 0.8342], ["Se", "4i", 0.0758, 0, 0.6515], ["Se", "4i", 0.2608, 0, 0.3422], ["Se", "4i", 0.3279, 0, 0.0123], ["Se", "4i", 0.4122, 0, 0.6656]], "relaxed_in": "r²SCAN", "starting_structure": "a calculated one from the Materials Project"}, "ground_state": {"method": "r²SCAN", "program": "dft", "energy_above_hull_meV_per_atom": 0, "band_gap_eV": 0.5, "magnetic_order": "ferromagnetic", "kind_of_order_is_decided_in_this_method": false}, "notes_on_the_results": {"notes": ["Both edges belong to the majority spin.", "The remaining notes are on the crystal's structure and ground state.", "The magnetic order is undecided, since the lowest states are too close to rank with confidence.", "The gap depends on the order: in r²SCAN and on the same k-points, another state, with opposed spins and no net moment, has a gap that is 0.42 eV wider."]}, "run_times": {"this_property": ["HSE06 single point with band energies (14 atoms, 36 k-points, bands at 8 k-points, spin-polarised): 1.9 min on 16 vCPUs (AMD EPYC).", "PBEsol+U single point, 6 runs (14 atoms, 10 k-points, spin-polarised): 17 to 41 s each on 4 vCPUs (AMD EPYC), summing to 3.3 min.", "PBEsol+U search for the lowest filling of the orbitals (14 atoms, 10 k-points, spin-polarised, light settings): 4.5 min on 4 vCPUs (AMD EPYC).", "HSE06 single point with band energies (14 atoms, 36 k-points, bands at 8 k-points, spin-polarised): 9.8 min on 16 vCPUs (AMD EPYC).", "Together these used 3.6 vCPU-hours."]}}